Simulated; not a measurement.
{"formula": "InIrBr6", "space_group": "C2", "property": "effective masses", "method": {"name": "r²SCAN+rVV10 without spin–orbit coupling or phonons, as the bare bands' conductivity masses, averaged over each edge's carriers at 300 K", "program": "The DFT code and BoltzTraP2 26.3.1", "known_error": "We have no test on the edges of a gap that may lie between d levels, whose masses depend strongly on the functional."}, "notes": ["The layers lie in the ab plane.", "A carrier's mass is the harmonic mean over directions.", "The distance to the next band is the least at one k-point, among the states within 0.1 eV of the edge.", "Spin–orbit coupling on its heavy atoms can change the masses markedly.", "Coordinates of k are in the reciprocal axes of the conventional cell.", "The remaining notes are on the crystal's structure and ground state.", "In our tests on compounds of Rh, Ir, Pd, Pt or Au with oxygen or a halogen, the gap in r²SCAN+rVV10 was typically 30 to 50% narrower than HSE06's, which may itself be too wide."], "structure": {"cell": {"a": 6.59, "b": 11.373, "c": 6.475, "beta": 109.12}, "sites": [["In", "2a", 0, 0, 0], ["Ir", "2a", 0, 0.6664, 0], ["Br", "4c", 0.226, 0.8213, 0.2401], ["Br", "4c", 0.2324, 0.6651, 0.7648], ["Br", "4c", 0.2323, 0.5132, 0.2381]], "relaxed_in": "r²SCAN+rVV10", "starting_structure": "a calculated one from the Open Quantum Materials Database"}, "values": {"electron_mass_mₑ": 2.0, "electron_masses_by_direction_mₑ": {"at 6° from [101]": 0.88, "along b": 3.2, "at 5° from [10−1]": 11}, "electron_mass_within_layers_mₑ": 3.0, "electron_density_of_states_mass_mₑ": 4.4, "effective_density_of_conduction_states_at_300_K_per_cm3": 2.3e+20, "conduction_bottom_at": "zone-boundary point k = (0, 1, 0.5)", "distance_to_the_next_conduction_band_eV": 0.17, "hole_mass_mₑ": 1.8, "hole_masses_by_direction_mₑ": {"at 2° from the normal to the bc plane": 1.1, "at 2° from c": 1.6, "along b": 12}, "hole_mass_within_layers_mₑ": 2.0, "hole_density_of_states_mass_mₑ": 4.5, "effective_density_of_valence_states_at_300_K_per_cm3": 2.4e+20, "valence_top_at": "near k = (0.5, 0, −0.54)", "distance_to_the_next_valence_band_eV": 0.17}, "ground_state": {"method": "r²SCAN+rVV10", "program": "dft", "energy_above_hull_meV_per_atom": 0, "magnetic_order": "none"}, "run_times": {"this_property": ["r²SCAN+rVV10 single point with band energies, 5 runs (8 atoms, 36 k-points): from 9 s (bands at 88 k-points) to 17 s (bands at 320 k-points) on 16 vCPUs (AMD EPYC), summing to 62 s.", "r²SCAN+rVV10 single point with band energies (8 atoms, 36 k-points, bands at 1 k-point): 9 s on 4 vCPUs (AMD EPYC).", "BoltzTraP2, band interpolation and Boltzmann transport (8 atoms, 6 bands, 603 irreducible k-points): 9 s on 4 vCPUs (AMD EPYC).", "Together these used 18 vCPU-minutes."]}}